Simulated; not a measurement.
{"step": "Mo(C6H6)* → Mo* + C6H6*", "abbreviations": {"C6H6": "benzene, C6H6"}, "face": "β-Mo₂N(001)", "about": "Part of a network of reactions for the thermal atomic layer deposition of Mo2N on itself. The slab was cut from the crystal at rev-vdW-DF2's lattice (a = 4.244, c = 7.987 Å), and is 10.3 Å thick, with its lowest 67% of atoms held and Mo and N outermost. In rev-vdW-DF2 it had the lowest surface energy of 12 endings with the film's own formula, of 8 low-index faces that aren't polar, each in its smallest cell. In rev-vdW-DF2's tests of this slab with Cl, CO and an adatom, a finer k-mesh than the energies' moved an energy of adsorption by up to 0.03 eV (1.3%), a wider cell (where the site was the same) by 0.01 eV (0.4%), and more held layers by 0.01 eV (0.6%), where the percentages are of those energies' mean size. In rev-vdW-DF2 3.5% of the bulk crystal's phonon modes are imaginary, down to 125i cm⁻¹, so it may distort, though this slab didn't. By that functional's static energies this ending would take up more N wherever the film is stable, so a lone fragment here binds to a face that would probably be partly covered. Vibrations are taken on a rigid slab, so by the reduced mass the stretch of a bond to one of its N, other than H's, can be a quarter or more too low. The film is taken to be this form of the crystal, though it may grow in another, or be amorphous.", "method": "Plane-wave PAW DFT in our DFT code. rev-vdW-DF2 made the structures and vibrations, from starts that learned potentials proposed, and r²SCAN+rVV10, optB88-vdW and RPBE are single points on those structures. optB88-vdW is close kin to rev-vdW-DF2, so their agreement shows little, and RPBE has no dispersion, so it binds large fragments too weakly. A star marks what is adsorbed. Each fragment is alone in its cell on a clean face, where a film that grows is crowded and rough. Energies are electronic, with no zero-point energy unless they say so. The slab is Mo72N36, with its lowest 72 atoms held, in a cell of 1.08 nm² by 27.5 Å, with a dipole correction. Its k-mesh is 2×2 shifted for structures and 3×3 shifted for energies, which are extrapolated from a Gaussian smearing of 0.2 eV. Each energy had a search for lower electronic states. rev-vdW-DF2's also tested for a magnet, and the other methods have spin only where it found one. Wavenumbers are with the slab held still, so by the reduced mass the stretch of a bond to one of its atoms is too low, by up to about half where that atom is much the lighter. Reactants and products are each at their lowest found, and apart, from runs that aren't among those timed here. Atoms count as bonded within 1.22 times the sum of their covalent radii plus 0.1 Å, and hollows of different stacking aren't told apart.", "search": "The learned potential PET-MAD began 64 scans, and refined the lowest. Another learned potential climbed from 32 copies of the lowest tops. DFT tried 2 of the lowest paths, and a lower one may exist. Moves between sites and conformers are taken to be faster than the step. One calculator jumped between all these structures, which is the likely cause of any warning on its trajectory's energy.", "known_errors": ["Against 15 barriers of small molecules on Ru, Rh, Ir and NiAl, derived from measurements (three are those of functionals that match molecular beams, one of them RPBE), the mean absolute error was 0.41 eV (46% of the mean size) in rev-vdW-DF2, 0.50 (55%) in r²SCAN+rVV10, 0.35 (39%) in optB88-vdW and 0.16 (18%) in RPBE. On average rev-vdW-DF2 put the 7 from the gas 0.56 eV (77%) too low, the 5 splittings on the surface 0.29 eV (31%) too low and the 3 recombinations 0.28 eV (22%) too high. In rev-vdW-DF2, 29 differences between them of over 0.2 eV (0.87 on average) were 58% off, and 86% had the right sign. So rev-vdW-DF2 missed our pass mark (0.2 eV and 25%, with differences under 50% off and 85% right in sign). RPBE met it. Trends between faces are barely tested. No measured case had a halogen, a precursor or a large ligand, or was on Mo or a silicide.", "In all 26 whole reactions that were checked against tabulated enthalpies (of metal halides, carbonyls and RuO₄), all four methods put the way from the gaseous precursor to the film too far uphill, by a mean 1.6 to 1.9 eV a molecule (47% to 57% of the mean size). Their spread doesn't show this error, and how it's shared among the steps is unknown.", "A random 162 steps were searched again on PET-MAD alone, about three times as hard and from another seed. In rev-vdW-DF2 its top was over 0.1 eV lower (about 14% of a typical barrier) in 24, and that much higher in 11. Only 10 of the lower ones were converged saddles that lead to the products, and those were at most 0.5 eV lower.", "As a test of the program alone, VASP made r²SCAN+rVV10 single points on the same structures for 1099 steps of smaller fragments without spin. Its barriers differed from our DFT code's by a mean 0.004 eV (0.6% of their mean size), and by at most 0.03."], "outcome": "The top is a saddle that was converged on DFT's forces, with a negative curvature along its mode. DFT relaxations from its two sides gave the structures before and after it. Those could stop at 0.05 eV/Å, so either may be a shelf and no true minimum. It's the highest point of a path of several stages, not all of which DFT followed.", "top_above_the_reactants_eV": {"rev-vdW-DF2": 0.63, "r²SCAN+rVV10": 0.67, "optB88-vdW": 0.57, "RPBE": 1.17, "range": "0.60 eV, 79% of their mean size (0.10 eV without RPBE)"}, "reaction_energy_eV": {"rev-vdW-DF2": -0.17, "r²SCAN+rVV10": -0.12, "optB88-vdW": -0.19, "RPBE": 0.4, "range": "0.59 eV, 268% of their mean size (0.07 eV without RPBE)", "signs": "differ, but only by RPBE's"}, "rates": {"about": "By transition-state theory, at kT/h over the highest in free energy of the top and the two sides, with no tunnelling, diffusion or count of equivalent paths. Where two fragments meet, a constant is per site, and is to be multiplied by both coverages. The adsorbate's atoms vibrate harmonically on a rigid slab, with imaginary modes and those under 50 cm⁻¹ raised to that, which understates the entropy of what is loosely bound.", "°C": [200, 300, 400], "forward": {"rev-vdW-DF2_zero_point_change_to_the_top_eV": -0.08, "rev-vdW-DF2_prefactor_over_the_top_at_300_°C_per_s": "4.0e+11", "log10_rate_constant_per_s": {"rev-vdW-DF2": [5.8, 6.8, 7.5], "r²SCAN+rVV10": [5.3, 6.4, 7.2], "optB88-vdW": [6.4, 7.3, 7.9], "RPBE": [0.1, 2.1, 3.5], "range": [6.3, 5.2, 4.4], "range_without_RPBE": [1.1, 0.9, 0.7]}}, "backward": {"rev-vdW-DF2_zero_point_change_to_the_top_eV": -0.03, "rev-vdW-DF2_prefactor_over_the_top_at_300_°C_per_s": "2.5e+12", "log10_rate_constant_per_s": {"rev-vdW-DF2": [4.2, 5.6, 6.6], "r²SCAN+rVV10": [4.2, 5.6, 6.6], "optB88-vdW": [4.5, 5.9, 6.8], "RPBE": [4.5, 5.9, 6.9], "range": [0.3, 0.3, 0.3], "range_without_RPBE": [0.3, 0.3, 0.2]}}}, "in_rev-vdW-DF2": {"apart": {"Mo(C6H6)*": "Mo to 4 Mo", "Mo*": "Mo to 5 Mo", "C6H6*": "C to 1 Mo (×6)"}, "along_the_path": {"before": {"eV_against_the_top_on_the_structures_mesh": -0.41, "parting_Mo1–C4_Å": 2.12, "bonded": "Mo to 5 Mo; C to 1 Mo (×3); C to 2 Mo"}, "top": {"eV_against_the_top_on_the_structures_mesh": 0.0, "parting_Mo1–C4_Å": 2.83, "bonded": "Mo to 4 Mo; C to 1 Mo (×4)"}, "after": {"eV_against_the_top_on_the_structures_mesh": -0.17, "parting_Mo1–C4_Å": 3.82, "bonded": "Mo to 4 Mo; C to 1 Mo (×2); C to 2 Mo (×2); H to 1 Mo (×2)"}}, "at_the_top": {"bonds_to_the_slab_Å": {"Mo1–Mo(s)": [2.26, 2.5, 2.88, 3.08], "C2–Mo(s)": [2.33], "C8–Mo(s)": [2.31], "C10–Mo(s)": [2.35], "C12–Mo(s)": [2.29]}, "own_bonds_Å": {"C2–C4": 1.46, "C4–C6": 1.38, "C6–C8": 1.45, "C8–C10": 1.45, "C2–C12": 1.45, "C10–C12": 1.46}, "bader_charge_e": -0.71, "bader_charges_e": {"Mo1": 0.09, "C2": -0.17, "C4": -0.08, "C6": -0.06, "C8": -0.16, "C10": -0.18, "C12": -0.18}, "work_function_eV": {"clean": 4.15, "with_it": 3.68}, "d_band_centre_of_the_bonded_atoms_when_clean_eV": -0.3, "largest_move_of_a_slab_atom_Å": 0.33, "wavenumbers_cm-1": "56i 68 104 112 162 219 227 283 301 406 442 544 558 604 659 736 766 821 826 851 873 921 958 989 1084 1096 1120 1260 1306 1344 1353 1376 1494 2794 2885 2974 3042 3061 3066", "structure_Å": "Mo1 0.00 0.00 1.45; C2 -3.67 -1.22 2.11; H3 -3.74 -2.24 2.48; C4 -2.55 -0.42 2.60; H5 -1.79 -0.94 3.21; C6 -2.59 0.96 2.56; H7 -1.83 1.56 3.09; C8 -3.73 1.66 2.00; H9 -3.84 2.71 2.29; C10 -4.93 0.92 1.69; H11 -5.89 1.41 1.97; C12 -4.90 -0.54 1.77; H13 -5.85 -1.05 2.03; Mo(s) 2.04 1.59 -0.22; Mo(s) -0.90 -1.23 -0.22; Mo(s) 2.01 -1.24 -0.21; Mo(s) -0.79 1.70 -0.21; Mo(s) -4.02 -1.32 -0.20; Mo(s) -3.94 1.65 -0.30"}}, "run_times": ["a search for a fragment's poses with the learned potential PET-MAD (121 atoms): 1,018 s on 16 vCPUs (AMD EPYC).", "a search for a step's saddles with the learned potential PET-MAD (121 atoms): 5,567 s on 16 vCPUs (AMD EPYC).", "rev-vdW-DF2 search for a saddle and its ends in our DFT code, with the learned potential PET-MAD choosing the steps (121 atoms): 2,528 s on 16 vCPUs (AMD EPYC).", "rev-vdW-DF2 relaxation of a slab in our DFT code (108 atoms): 56 s on 16 vCPUs (AMD EPYC).", "rev-vdW-DF2 single point on a slab in our DFT code, with a search for lower electronic states, 3 runs (108 to 121 atoms): 31 to 1,577 s each on 16 vCPUs (AMD EPYC, Intel Xeon).", "r²SCAN+rVV10 single point on a slab in our DFT code, with a search for lower electronic states, 2 runs (108 to 121 atoms): 227 to 261 s each on 16 vCPUs (AMD EPYC).", "optB88-vdW single point on a slab in our DFT code, with a search for lower electronic states, 2 runs (108 to 121 atoms): 84 to 95 s each on 16 vCPUs (AMD EPYC, Intel Xeon).", "RPBE single point on a slab in our DFT code, with a search for lower electronic states, 2 runs (108 to 121 atoms): 79 to 122 s each on 16 vCPUs (AMD EPYC, Intel Xeon).", "searches for saddles and their ends with a learned potential, and not DFT (121 atoms): 36 s on one shared H100.", "rev-vdW-DF2 force constants of an adsorbate by finite differences in our DFT code, 3 runs (121 atoms): 467 to 1,089 s each on 16 vCPUs (AMD EPYC)."]}